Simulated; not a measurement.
{"formula": "Zr2FeCu", "space_group": "P4/mmm", "property": "orbital make-up of the electronic states", "method": {"name": "r²SCAN, with Löwdin's projections of the states", "program": "our DFT code", "known_error": "In our tests on 61 crystals, our DFT code and VASP agreed within 0.05 eV on a centre and 1 point on a share nine times in ten, but another choice of orbitals often changes a share by 10 to 60% of itself, and typically moves a centre by 0.1 eV, or by 0.3 for an early metal's d and 0.7 for a metal's p."}, "notes": ["Our DFT code projects the states on free atoms' orbitals, made orthogonal by Löwdin's method, and our own script averages over energy, so counts and shares are approximate.", "A shell's centre is the mean energy of the middle 80% of its filled states, over all its element's atoms, and its marks are the means around their 10% and 90% points. Its count includes its share of the bonds, so a formally empty shell has one too.", "Energies are from the Fermi level, and states are counted down to −12 eV, or −17 for Zr 4d. A shell may have gaps between its marks, so its centre is a mean and needn't be a level. Weight in a distant band can pull a mark far out, and the centre too.", "Densities of states are of both spins, and are converged to about 5%, except beside narrow peaks and in dips. Those at the Fermi level are averaged over about 0.1 eV, so beside a steep edge they take in its tail.", "The rest of the states lies in shells that aren't named, such as most elements' outer s, or in no orbital, as between the atoms. Most metals' empty p shells aren't projected on, so their neighbours' counts and shares take in part of that weight.", "The remaining notes are on the crystal's structure and ground state.", "r²SCAN puts the magnetic metals Cr, Fe and Co too low in energy beside many of their compounds, so one that has been made can seem unstable, most of all where that element is among its competing phases.", "r²SCAN can give a metal moments that are too large, or that the real one lacks, and can choose the wrong order."], "values": {"filled_shells": {"Zr 4d": {"electrons_per_atom": 3.2, "centre_eV": -2.1, "lower_mark_eV": -4.1, "upper_mark_eV": -0.4}, "Fe 3d": {"electrons_per_atom": 6.8, "centre_eV": -1.86, "lower_mark_eV": -3.2, "upper_mark_eV": -0.6}, "Cu 3d": {"electrons_per_atom": 9.6, "centre_eV": -3.4, "lower_mark_eV": -4.0, "upper_mark_eV": -2.4}}, "states_at_the_fermi_level_per_eV_per_atom": 0.82, "mean_states_per_eV_per_atom_in_ranges_from_the_fermi_level": {"−1.5 to 0 eV": 0.96, "−0.3 to 0 eV": 0.86, "0 to 0.3 eV": 0.84, "0 to 1.5 eV": 0.75}, "shares_at_the_fermi_level_percent": {"Zr 4d": 54, "Fe 3d": 21, "Cu 3d": 6, "the rest": 20}, "states_at_the_fermi_level_per_eV_per_atom_of_its_element": {"Zr 4d": 0.88, "Fe 3d": 0.68, "Cu 3d": 0.19}}, "structure": {"cell": {"a": 3.247, "c": 6.443}, "sites": [["Zr", "2g", 0, 0, 0.2418], ["Fe", "1c", 0.5, 0.5, 0], ["Cu", "1d", 0.5, 0.5, 0.5]], "relaxed_in": "r²SCAN", "starting_structure": "a calculated one from the Alexandria database"}, "ground_state": {"method": "r²SCAN", "program": "our DFT code", "energy_above_hull_meV_per_atom": 72, "magnetic_order": "antiferromagnetic"}, "notes_on_the_results": {"notes": ["Within 1.5 eV of the Fermi level the density of states, per eV and atom and averaged over about 0.1 eV, is highest (1.32) at −0.85 eV. It stays above half of that from −1.38 to +0.33 eV. Within 1.5 eV of the Fermi level it is lowest (0.54) at the lower end of that range."]}, "run_times": {"this_property": ["Our DFT code, r²SCAN single point with density of states (8 atoms, 363 k-points, 2,000-point k-mesh for the density of states, spin-polarised): 24 s on 16 vCPUs (AMD EPYC)."]}}